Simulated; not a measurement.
{"material": "amorphous Ga₀.₇Ta₀.₃O₁.₅₄N₀.₁₇ on SiGe", "family": "amorphous insulators on silicon, germanium and other cubic channels", "design": {"channel": "SiGe", "host": "Ga", "guest": "Ta", "share": 0.3, "nitrogen": 0.1}, "what": "one periodic stack of amorphous Ga₀.₇Ta₀.₃O₁.₅₄N₀.₁₇ and SiGe(001), with two interfaces", "formula": "Ga35Ta15Ge44N10O91Si44", "method": "A stack is periodic, with two abrupt interfaces on SiGe(001), and has no native oxide, interlayer, hydrogen or fixed charge. The insulator has just enough extra anions to take the electrons of the faces' cut bonds. The channel is an unstrained, ordered cell of eight atoms, and not a random alloy. The insulator was melted and quenched between the faces by the learned potential PET-MAD, with every mass set to 25 u, under restraints that keep the channel whole, its back bonds free of anions, the anions apart and the film unpolarised. Then r²SCAN relaxed it for up to about eight steps at one k-point, with the channel's inner planes held, and lined up the two sides by the potentials at their atoms. The insulator's edges are medians over 6 cells of the glass alone, which PET-MAD quenched and r²SCAN relaxed. They are from PBE0 with 1/ε∞ of exact exchange, in one snapshot of PET-MAD's zero-point and 300 K vibrations. The channel's edges are HSE06's at r²SCAN's lattice, with the valence edge raised as spin–orbit coupling raises r²SCAN's. The code is our DFT code, but for the channel's lattice and spin–orbit shift and the glass's ε∞, which are VASP's.", "check_against_measurements": {"summary": "This method failed its check, against internal photoemission from one group on 12 channels and photoemission from seven groups on silicon. Between channels, a change in the insulator's conduction edge over the channel's valence edge was 0.68 eV off (root mean square), where 0.5 was allowed and predicting no change gives 0.70. A change of insulator was 0.69 eV off for electrons, against 0.64, and 0.87 for holes, against 0.92. Without silica, both were about twice as far off as predicting no change. Against internal photoemission, the conduction edges of insulators other than silica lay 0.5 eV too low on silicon, on average, and 0.5 eV too high on germanium. Barriers for holes were 0.7 eV too high on average, and Al₂O₃'s and HfO₂'s on silicon 0.9 to 2.3 eV too high. Nine of the alloy channels weren't compared, SiGe among them. The channel's gap, which the barrier for electrons subtracts, is unchecked, as are the density, the permittivity and the bonds.", "properties": {}}, "caveats": ["The potential feels no long-range field, and it sets where the ions near the interface end up, and so the interface's dipole. Melting eight pairs again in r²SCAN moved their mean barriers by up to 0.7 eV, and the standard errors leave that out.", "A stack has a gap if r²SCAN gives it over 0.3 eV at its one k-point. The others are averaged in, and the mean is unsound if they are the majority.", "By our own rule, a cell is partly crystallised if its cations' strongest Bragg peak is over half a perfect crystal's. Glassy ones have 0.15 to 0.4 of it, and some lie between.", "The hybrid's gaps of these glasses can miss those of real films by about 2 eV either way. Silica's is 9.9 eV against a measured 8.9 (Afanas'ev and Stesmans, 2000)."], "this_stack": {"electron_barrier_ev": 0.696, "hole_barrier_ev": 3.399, "r2scan_gap_at_one_k_point_ev": 0.403}, "mean_of_all_stacks": {"electron_barrier_ev": 0.481, "hole_barrier_ev": 3.615, "percent_with_a_gap": 60.0}, "partly_crystallised": false, "strongest_bragg_peak_of_the_cations": 0.158, "mean_atom_of_the_channel_faces": {"bonds_to_insulator_anions": 2.0, "bonds_to_insulator_cations": 0.0, "bonds_along_the_face": 0.0, "share_with_under_four_bonds": 0.062}, "largest_force_left_ev_angstrom": 0.063, "quench_ps": 14.7, "structure_from_learned_potential": {"lattice_angstrom": [[11.106, 0.0, 0.0], [0.0, 11.106, 0.0], [0.0, 0.0, 33.707]], "sites_fractional": [["Si", 0.0252, 0.0245, 0.4124], ["Ge", 0.2369, 0.2347, 0.4113], ["Si", 0.9761, 0.4233, 0.4328], ["Ge", 0.2812, 0.7734, 0.4086], ["Si", 0.4826, 0.9834, 0.4114], ["Ge", 0.7643, 0.2637, 0.4092], ["Si", 0.5369, 0.5324, 0.4108], ["Ge", 0.7448, 0.7353, 0.4027], ["Si", 0.1106, 0.3823, 0.3767], ["Ge", 0.3816, 0.1239, 0.3702], ["Si", 0.1216, 0.8754, 0.372], ["Ge", 0.3904, 0.6275, 0.3693], ["Si", 0.6194, 0.3786, 0.3699], ["Ge", 0.8865, 0.1258, 0.3697], ["Si", 0.6183, 0.8788, 0.3688], ["Ge", 0.903, 0.6095, 0.3723], ["Si", 0.0073, 0.2555, 0.3299], ["Ge", 0.2454, 0.0022, 0.33], ["Si", 0.0032, 0.7503, 0.3299], ["Ge", 0.2448, 0.5023, 0.3331], ["Si", 0.5026, 0.2507, 0.3296], ["Ge", 0.7487, 0.0033, 0.33], ["Si", 0.5056, 0.7522, 0.3272], ["Ge", 0.7532, 0.5044, 0.3302], ["Si", 0.1223, 0.125, 0.2883], ["Ge", 0.3778, 0.375, 0.2883], ["Si", 0.1223, 0.625, 0.2883], ["Ge", 0.3778, 0.875, 0.2883], ["Si", 0.6223, 0.125, 0.2883], ["Ge", 0.8778, 0.375, 0.2883], ["Si", 0.6223, 0.625, 0.2883], ["Ge", 0.8778, 0.875, 0.2883], ["Si", 0.0027, 0.0, 0.2471], ["Ge", 0.2472, 0.25, 0.2471], ["Si", 0.0027, 0.5, 0.2471], ["Ge", 0.2472, 0.75, 0.2471], ["Si", 0.5027, 0.0, 0.2471], ["Ge", 0.7472, 0.25, 0.2471], ["Si", 0.5027, 0.5, 0.2471], ["Ge", 0.7472, 0.75, 0.2471], ["Si", 0.1223, 0.375, 0.2059], ["Ge", 0.3778, 0.125, 0.2059], ["Si", 0.1223, 0.875, 0.2059], ["Ge", 0.3778, 0.625, 0.2059], ["Si", 0.6223, 0.375, 0.2059], ["Ge", 0.8778, 0.125, 0.2059], ["Si", 0.6223, 0.875, 0.2059], ["Ge", 0.8778, 0.625, 0.2059], ["Si", 0.0027, 0.25, 0.1647], ["Ge", 0.2472, 0.0, 0.1647], ["Si", 0.0027, 0.75, 0.1647], ["Ge", 0.2472, 0.5, 0.1647], ["Si", 0.5027, 0.25, 0.1647], ["Ge", 0.7472, 0.0, 0.1647], ["Si", 0.5027, 0.75, 0.1647], ["Ge", 0.7472, 0.5, 0.1647], ["Si", 0.1223, 0.125, 0.1236], ["Ge", 0.3778, 0.375, 0.1236], ["Si", 0.1223, 0.625, 0.1236], ["Ge", 0.3778, 0.875, 0.1236], ["Si", 0.6223, 0.125, 0.1236], ["Ge", 0.8778, 0.375, 0.1236], ["Si", 0.6223, 0.625, 0.1236], ["Ge", 0.8778, 0.875, 0.1236], ["Si", 0.0017, 0.9993, 0.08], ["Ge", 0.2466, 0.2476, 0.0845], ["Si", 0.0125, 0.4963, 0.0837], ["Ge", 0.2511, 0.7417, 0.0798], ["Si", 0.5108, 0.9925, 0.0824], ["Ge", 0.7517, 0.247, 0.0832], ["Si", 0.5058, 0.5027, 0.0796], ["Ge", 0.7484, 0.7497, 0.0791], ["Si", 0.1321, 0.3721, 0.0421], ["Ge", 0.3841, 0.127, 0.0472], ["Si", 0.1195, 0.8672, 0.0393], ["Ge", 0.3848, 0.6253, 0.0336], ["Si", 0.6341, 0.3723, 0.0414], ["Ge", 0.8817, 0.1341, 0.0381], ["Si", 0.6217, 0.876, 0.0344], ["Ge", 0.8952, 0.6234, 0.0437], ["Si", 0.0029, 0.2702, 0.9975], ["Ge", 0.2838, 0.9733, 0.0094], ["Si", 0.0021, 0.7418, 0.9963], ["Ge", 0.2866, 0.4517, 0.9962], ["Si", 0.5035, 0.2472, 0.005], ["Ge", 0.7104, 0.053, 0.996], ["Si", 0.4745, 0.7826, 0.9906], ["Ge", 0.7939, 0.4744, 0.0038], ["O", 0.7674, 0.1956, 0.4619], ["O", 0.0031, 0.4793, 0.8948], ["O", 0.8626, 0.0509, 0.7738], ["Ga", 0.3569, 0.1642, 0.76], ["Ga", 0.5512, 0.7397, 0.7109], ["O", 0.4026, 0.3374, 0.9868], ["Ta", 0.4937, 0.0967, 0.9217], ["O", 0.2829, 0.2627, 0.7225], ["O", 0.6545, 0.5744, 0.7954], ["O", 0.9024, 0.245, 0.6783], ["Ga", 0.9318, 0.4445, 0.7628], ["Ta", 0.8073, 0.6327, 0.8278], ["Ga", 0.9073, 0.8853, 0.6602], ["O", 0.9213, 0.5572, 0.552], ["O", 0.852, 0.397, 0.6134], ["O", 0.3263, 0.5758, 0.8003], ["Ga", 0.5283, 0.4347, 0.8663], ["O", 0.7349, 0.6, 0.8753], ["N", 0.2222, 0.4383, 0.9468], ["N", 0.3869, 0.9008, 0.9781], ["O", 0.4446, 0.8044, 0.8082], ["O", 0.1873, 0.4799, 0.7376], ["O", 0.449, 0.4813, 0.6741], ["O", 0.2006, 0.6961, 0.5355], ["Ta", 0.977, 0.3677, 0.8567], ["O", 0.3374, 0.2799, 0.5434], ["O", 0.5524, 0.0651, 0.4433], ["O", 0.3386, 0.1722, 0.9225], ["O", 0.737, 0.8771, 0.6625], ["O", 0.998, 0.3037, 0.462], ["O", 0.0419, 0.2253, 0.745], ["O", 0.1396, 0.2779, 0.8755], ["O", 0.441, 0.8209, 0.5541], ["O", 0.7925, 0.7906, 0.5293], ["N", 0.6092, 0.1738, 0.8878], ["O", 0.4841, 0.5992, 0.8561], ["Ga", 0.4483, 0.1918, 0.6276], ["N", 0.5966, 0.3352, 0.8268], ["Ga", 0.1587, 0.3037, 0.6166], ["O", 0.7283, 0.795, 0.9118], ["O", 0.8551, 0.025, 0.526], ["N", 0.4967, 0.7555, 0.658], ["O", 0.5799, 0.3856, 0.7381], ["N", 0.9477, 0.5105, 0.7075], ["O", 0.7914, 0.8245, 0.4471], ["O", 0.8084, 0.9899, 0.8772], ["O", 0.4786, 0.2041, 0.681], ["Ga", 0.2024, 0.2766, 0.9305], ["Ta", 0.8966, 0.1579, 0.7319], ["O", 0.9367, 0.0271, 0.6903], ["Ga", 0.5156, 0.9632, 0.5638], ["O", 0.7331, 0.8019, 0.8254], ["O", 0.4025, 0.1423, 0.8453], ["O", 0.6821, 0.3455, 0.6711], ["O", 0.6466, 0.0148, 0.8197], ["Ga", 0.9247, 0.4018, 0.6646], ["Ga", 0.3164, 0.5636, 0.8544], ["O", 0.9291, 0.9557, 0.6118], ["Ga", 0.1145, 0.536, 0.6903], ["O", 0.0889, 0.1714, 0.5163], ["O", 0.9497, 0.7391, 0.6778], ["O", 0.4849, 0.47, 0.4499], ["Ga", 0.7996, 0.0036, 0.5803], ["Ga", 0.5421, 0.465, 0.4996], ["O", 0.2668, 0.2664, 0.4627], ["O", 0.572, 0.0802, 0.5282], ["Ga", 0.4931, 0.6422, 0.8], ["Ga", 0.6592, 0.9024, 0.8659], ["O", 0.4586, 0.6406, 0.7431], ["N", 0.7528, 0.5687, 0.9636], ["O", 0.9041, 0.8372, 0.9767], ["Ta", 0.8835, 0.8771, 0.4887], ["Ta", 0.5576, 0.1664, 0.8272], ["Ga", 0.6319, 0.7898, 0.6281], ["Ga", 0.6154, 0.1582, 0.4813], ["O", 0.8793, 0.6078, 0.7713], ["O", 0.9595, 0.6899, 0.8406], ["O", 0.5739, 0.8852, 0.7365], ["O", 0.85, 0.4529, 0.8283], ["O", 0.813, 0.3213, 0.7586], ["Ga", 0.2901, 0.6148, 0.7457], ["O", 0.0839, 0.2087, 0.9629], ["O", 0.9942, 0.5435, 0.4588], ["Ga", 0.1208, 0.5538, 0.9267], ["Ga", 0.0901, 0.7608, 0.8633], ["O", 0.5221, 0.169, 0.7674], ["O", 0.3294, 0.614, 0.604], ["O", 0.427, 0.0833, 0.5883], ["Ga", 0.9463, 0.1218, 0.6402], ["Ta", 0.204, 0.3084, 0.5128], ["O", 0.8823, 0.2473, 0.8786], ["O", 0.6359, 0.6333, 0.4241], ["Ga", 0.609, 0.482, 0.6929], ["O", 0.1378, 0.1104, 0.4215], ["O", 0.8998, 0.3648, 0.9824], ["Ta", 0.8616, 0.8883, 0.9241], ["N", 0.6916, 0.6255, 0.702], ["Ga", 0.9486, 0.3999, 0.5677], ["O", 0.8359, 0.4047, 0.4206], ["Ga", 0.3829, 0.6336, 0.6548], ["Ta", 0.7734, 0.6356, 0.5498], ["Ta", 0.8455, 0.6746, 0.7184], ["O", 0.5268, 0.7077, 0.9535], ["O", 0.1887, 0.861, 0.8364], ["O", 0.656, 0.9175, 0.589], ["O", 0.0904, 0.4239, 0.6492], ["O", 0.5736, 0.4606, 0.917], ["Ta", 0.6476, 0.611, 0.9259], ["O", 0.7053, 0.6651, 0.5989], ["Ta", 0.1237, 0.6316, 0.4866], ["Ga", 0.7713, 0.1421, 0.8977], ["O", 0.5669, 0.2765, 0.5971], ["Ga", 0.6943, 0.9492, 0.7091], ["O", 0.2475, 0.6341, 0.6873], ["O", 0.1935, 0.6381, 0.8828], ["O", 0.317, 0.2973, 0.6331], ["O", 0.3037, 0.0142, 0.7689], ["Ga", 0.6735, 0.407, 0.7841], ["N", 0.5719, 0.1393, 0.9739], ["O", 0.4361, 0.5535, 0.5295], ["O", 0.0117, 0.7783, 0.4917], ["O", 0.0889, 0.1607, 0.6211], ["O", 0.0061, 0.8453, 0.9018], ["O", 0.7173, 0.113, 0.7131], ["O", 0.1877, 0.472, 0.5008], ["O", 0.8744, 0.2862, 0.535], ["O", 0.9585, 0.015, 0.4578], ["Ga", 0.3667, 0.3399, 0.6844], ["O", 0.7976, 0.1468, 0.6102], ["O", 0.1094, 0.3615, 0.5666], ["N", 0.2221, 0.69, 0.4496], ["O", 0.5622, 0.3002, 0.5067], ["Ga", 0.4917, 0.2189, 0.5502], ["O", 0.2261, 0.7655, 0.7568], ["O", 0.0492, 0.3907, 0.8008], ["Ga", 0.6058, 0.2334, 0.7159], ["Ga", 0.7602, 0.9251, 0.7879], ["O", 0.2684, 0.2598, 0.7961], ["O", 0.7953, 0.046, 0.9476], ["Ta", 0.2952, 0.8652, 0.7934], ["O", 0.3581, 0.4029, 0.8672], ["O", 0.6797, 0.5418, 0.5178], ["Ga", 0.1649, 0.3307, 0.7612], ["Ta", 0.3549, 0.675, 0.5545], ["O", 0.0739, 0.6638, 0.964], ["O", 0.8069, 0.8356, 0.7418], ["Ga", 0.2855, 0.2645, 0.8493], ["Ga", 0.7188, 0.29, 0.6209], ["O", 0.5299, 0.9452, 0.8982], ["Ta", 0.9315, 0.1823, 0.4972], ["O", 0.3861, 0.8863, 0.4288]]}, "structure_after_r2scan": {"lattice_angstrom": [[11.106, 0.0, 0.0], [0.0, 11.106, 0.0], [0.0, 0.0, 33.707]], "sites_fractional": [["Si", 0.0225, 0.0201, 0.4122], ["Ge", 0.2343, 0.2267, 0.4117], ["Si", 0.9726, 0.4151, 0.4307], ["Ge", 0.2754, 0.7682, 0.4089], ["Si", 0.4797, 0.976, 0.4108], ["Ge", 0.7594, 0.2595, 0.4086], ["Si", 0.5356, 0.5253, 0.4098], ["Ge", 0.7419, 0.7286, 0.4015], ["Si", 0.1107, 0.3732, 0.3773], ["Ge", 0.3805, 0.1209, 0.3705], ["Si", 0.1181, 0.8696, 0.3723], ["Ge", 0.3865, 0.6245, 0.3701], ["Si", 0.618, 0.3744, 0.3688], ["Ge", 0.8828, 0.1221, 0.3701], ["Si", 0.6172, 0.8727, 0.3689], ["Ge", 0.9035, 0.607, 0.3725], ["Si", 0.0045, 0.2518, 0.3299], ["Ge", 0.2425, 0.999, 0.3303], ["Si", 0.9991, 0.7479, 0.3292], ["Ge", 0.2424, 0.4983, 0.333], ["Si", 0.4997, 0.2479, 0.329], ["Ge", 0.7459, 0.9995, 0.3297], ["Si", 0.5021, 0.7486, 0.3272], ["Ge", 0.7524, 0.5033, 0.33], ["Si", 0.1223, 0.125, 0.2883], ["Ge", 0.3778, 0.375, 0.2883], ["Si", 0.1223, 0.625, 0.2883], ["Ge", 0.3778, 0.875, 0.2883], ["Si", 0.6223, 0.125, 0.2883], ["Ge", 0.8778, 0.375, 0.2883], ["Si", 0.6223, 0.625, 0.2883], ["Ge", 0.8778, 0.875, 0.2883], ["Si", 0.0027, 0.0, 0.2471], ["Ge", 0.2472, 0.25, 0.2471], ["Si", 0.0027, 0.5, 0.2471], ["Ge", 0.2472, 0.75, 0.2471], ["Si", 0.5027, 0.0, 0.2471], ["Ge", 0.7472, 0.25, 0.2471], ["Si", 0.5027, 0.5, 0.2471], ["Ge", 0.7472, 0.75, 0.2471], ["Si", 0.1223, 0.375, 0.2059], ["Ge", 0.3778, 0.125, 0.2059], ["Si", 0.1223, 0.875, 0.2059], ["Ge", 0.3778, 0.625, 0.2059], ["Si", 0.6223, 0.375, 0.2059], ["Ge", 0.8778, 0.125, 0.2059], ["Si", 0.6223, 0.875, 0.2059], ["Ge", 0.8778, 0.625, 0.2059], ["Si", 0.0027, 0.25, 0.1647], ["Ge", 0.2472, 0.0, 0.1647], ["Si", 0.0027, 0.75, 0.1647], ["Ge", 0.2472, 0.5, 0.1647], ["Si", 0.5027, 0.25, 0.1647], ["Ge", 0.7472, 0.0, 0.1647], ["Si", 0.5027, 0.75, 0.1647], ["Ge", 0.7472, 0.5, 0.1647], ["Si", 0.1223, 0.125, 0.1236], ["Ge", 0.3778, 0.375, 0.1236], ["Si", 0.1223, 0.625, 0.1236], ["Ge", 0.3778, 0.875, 0.1236], ["Si", 0.6223, 0.125, 0.1236], ["Ge", 0.8778, 0.375, 0.1236], ["Si", 0.6223, 0.625, 0.1236], ["Ge", 0.8778, 0.875, 0.1236], ["Si", 0.0022, 0.9984, 0.0798], ["Ge", 0.2446, 0.249, 0.0855], ["Si", 0.0109, 0.498, 0.0841], ["Ge", 0.2506, 0.7422, 0.0803], ["Si", 0.5083, 0.992, 0.0822], ["Ge", 0.7508, 0.248, 0.0839], ["Si", 0.5043, 0.5055, 0.0792], ["Ge", 0.7479, 0.7501, 0.0799], ["Si", 0.1299, 0.3723, 0.0431], ["Ge", 0.3813, 0.1309, 0.0479], ["Si", 0.1236, 0.8675, 0.0382], ["Ge", 0.3809, 0.631, 0.0324], ["Si", 0.6332, 0.3735, 0.0421], ["Ge", 0.8792, 0.1333, 0.0391], ["Si", 0.621, 0.8746, 0.0345], ["Ge", 0.8917, 0.6227, 0.0438], ["Si", 0.9975, 0.2704, 0.9999], ["Ge", 0.2875, 0.9799, 0.0079], ["Si", 0.0004, 0.7408, 0.9972], ["Ge", 0.2827, 0.4508, 0.9972], ["Si", 0.5015, 0.2499, 0.0064], ["Ge", 0.7081, 0.0514, 0.9989], ["Si", 0.4736, 0.7909, 0.9898], ["Ge", 0.7905, 0.4734, 0.0044], ["O", 0.7601, 0.1901, 0.4615], ["O", 0.9898, 0.4718, 0.8974], ["O", 0.8592, 0.0464, 0.7764], ["Ga", 0.3336, 0.1491, 0.7657], ["Ga", 0.5291, 0.7283, 0.7104], ["O", 0.4011, 0.3396, 0.9873], ["Ta", 0.4737, 0.0681, 0.931], ["O", 0.2793, 0.2606, 0.7278], ["O", 0.641, 0.5624, 0.7967], ["O", 0.8826, 0.2387, 0.6801], ["Ga", 0.9215, 0.4409, 0.7639], ["Ta", 0.795, 0.6243, 0.8298], ["Ga", 0.8854, 0.8813, 0.6612], ["O", 0.9179, 0.5534, 0.5509], ["O", 0.8463, 0.3874, 0.6092], ["O", 0.3113, 0.5571, 0.8007], ["Ga", 0.516, 0.425, 0.8685], ["O", 0.7193, 0.593, 0.8766], ["N", 0.2153, 0.4323, 0.9479], ["N", 0.4008, 0.9217, 0.974], ["O", 0.4269, 0.7887, 0.8071], ["O", 0.159, 0.4712, 0.7404], ["O", 0.4406, 0.4669, 0.6753], ["O", 0.1898, 0.6857, 0.5359], ["Ta", 0.9631, 0.3599, 0.8595], ["O", 0.3307, 0.2704, 0.5444], ["O", 0.5476, 0.0544, 0.4442], ["O", 0.3281, 0.1563, 0.9285], ["O", 0.7164, 0.8688, 0.6648], ["O", 0.9894, 0.2924, 0.4596], ["O", 0.0308, 0.2177, 0.7445], ["O", 0.1258, 0.2704, 0.8791], ["O", 0.4274, 0.8117, 0.5567], ["O", 0.7882, 0.7844, 0.5296], ["N", 0.591, 0.1549, 0.8932], ["O", 0.469, 0.5873, 0.8563], ["Ga", 0.4354, 0.1872, 0.6279], ["N", 0.5851, 0.3221, 0.8295], ["Ga", 0.1396, 0.2954, 0.6192], ["O", 0.7241, 0.789, 0.9139], ["O", 0.8446, 0.0206, 0.5256], ["N", 0.4827, 0.7351, 0.6566], ["O", 0.5786, 0.3669, 0.7381], ["N", 0.9256, 0.5067, 0.7084], ["O", 0.7834, 0.8172, 0.4473], ["O", 0.7984, 0.9853, 0.8791], ["O", 0.4772, 0.2025, 0.6808], ["Ga", 0.193, 0.2694, 0.9337], ["Ta", 0.8828, 0.1538, 0.7332], ["O", 0.9158, 0.0215, 0.6913], ["Ga", 0.5031, 0.9549, 0.5639], ["O", 0.7256, 0.7965, 0.8278], ["O", 0.3843, 0.1309, 0.8484], ["O", 0.6988, 0.3776, 0.6641], ["O", 0.6362, 0.0086, 0.8219], ["Ga", 0.8823, 0.3994, 0.6653], ["Ga", 0.3023, 0.5511, 0.8552], ["O", 0.9085, 0.9503, 0.6129], ["Ga", 0.0934, 0.5193, 0.6909], ["O", 0.0812, 0.1653, 0.5158], ["O", 0.9294, 0.7383, 0.6811], ["O", 0.4846, 0.4625, 0.4492], ["Ga", 0.785, 0.9991, 0.5793], ["Ga", 0.5366, 0.4598, 0.4994], ["O", 0.2635, 0.2587, 0.4635], ["O", 0.5622, 0.0728, 0.5286], ["Ga", 0.4778, 0.6271, 0.8001], ["Ga", 0.6521, 0.8945, 0.8689], ["O", 0.442, 0.6241, 0.7432], ["N", 0.7442, 0.5656, 0.9641], ["O", 0.899, 0.8341, 0.9784], ["Ta", 0.8759, 0.8708, 0.488], ["Ta", 0.5451, 0.1543, 0.8363], ["Ga", 0.6187, 0.7805, 0.6284], ["Ga", 0.6083, 0.1515, 0.4813], ["O", 0.8681, 0.6044, 0.7733], ["O", 0.9461, 0.6806, 0.8438], ["O", 0.5376, 0.8783, 0.732], ["O", 0.8365, 0.4467, 0.8305], ["O", 0.8059, 0.3135, 0.7611], ["Ga", 0.2732, 0.5979, 0.7463], ["O", 0.0754, 0.2025, 0.9656], ["O", 0.9918, 0.5329, 0.4579], ["Ga", 0.1104, 0.545, 0.9285], ["Ga", 0.0786, 0.7523, 0.8654], ["O", 0.4968, 0.1526, 0.7721], ["O", 0.3168, 0.5954, 0.6034], ["O", 0.4197, 0.076, 0.5896], ["Ga", 0.9252, 0.1177, 0.6413], ["Ta", 0.1984, 0.2996, 0.5132], ["O", 0.8652, 0.2424, 0.8811], ["O", 0.6351, 0.6253, 0.4232], ["Ga", 0.6001, 0.4718, 0.6945], ["O", 0.1379, 0.1009, 0.4225], ["O", 0.8982, 0.3664, 0.983], ["Ta", 0.8561, 0.8846, 0.9259], ["N", 0.6744, 0.6198, 0.7054], ["Ga", 0.9457, 0.3951, 0.5656], ["O", 0.8304, 0.4003, 0.42], ["Ga", 0.3687, 0.614, 0.654], ["Ta", 0.769, 0.6303, 0.5511], ["Ta", 0.8274, 0.6709, 0.721], ["O", 0.5175, 0.7089, 0.9531], ["O", 0.1748, 0.8477, 0.836], ["O", 0.6432, 0.91, 0.5893], ["O", 0.0638, 0.4114, 0.6508], ["O", 0.5605, 0.4563, 0.919], ["Ta", 0.6361, 0.6063, 0.9274], ["O", 0.7056, 0.6622, 0.6007], ["Ta", 0.1154, 0.6243, 0.4862], ["Ga", 0.7564, 0.1359, 0.9015], ["O", 0.5514, 0.276, 0.5975], ["Ga", 0.6732, 0.9376, 0.7125], ["O", 0.2346, 0.6095, 0.6875], ["O", 0.1807, 0.6272, 0.8834], ["O", 0.2993, 0.2835, 0.6367], ["O", 0.2789, 0.9987, 0.7681], ["Ga", 0.663, 0.3942, 0.7865], ["N", 0.5698, 0.1366, 0.977], ["O", 0.4263, 0.5482, 0.5276], ["O", 0.0036, 0.7707, 0.4896], ["O", 0.0694, 0.1523, 0.6225], ["O", 0.0001, 0.8449, 0.9026], ["O", 0.6988, 0.1015, 0.7186], ["O", 0.1775, 0.4621, 0.5015], ["O", 0.8682, 0.2832, 0.5332], ["O", 0.9531, 0.0088, 0.4573], ["Ga", 0.3573, 0.3279, 0.6867], ["O", 0.7779, 0.142, 0.6099], ["O", 0.1044, 0.3524, 0.5678], ["N", 0.2169, 0.6844, 0.4505], ["O", 0.5569, 0.294, 0.5071], ["Ga", 0.4844, 0.2123, 0.5501], ["O", 0.2078, 0.7481, 0.7567], ["O", 0.0335, 0.3824, 0.8032], ["Ga", 0.5732, 0.2036, 0.7262], ["Ga", 0.7598, 0.9251, 0.7931], ["O", 0.2393, 0.2395, 0.8], ["O", 0.791, 0.0423, 0.9498], ["Ta", 0.278, 0.8495, 0.7925], ["O", 0.3454, 0.3913, 0.8682], ["O", 0.6705, 0.5355, 0.5209], ["Ga", 0.1491, 0.3215, 0.7639], ["Ta", 0.3436, 0.6643, 0.5549], ["O", 0.0682, 0.6629, 0.9637], ["O", 0.7808, 0.833, 0.7455], ["Ga", 0.2696, 0.2529, 0.8523], ["Ga", 0.7068, 0.2921, 0.6168], ["O", 0.5197, 0.9303, 0.8999], ["Ta", 0.9239, 0.1766, 0.496], ["O", 0.3801, 0.882, 0.4283]]}, "definitions": "The barrier for holes is the channel's valence edge less the insulator's, and that for electrons is the insulator's conduction edge less the channel's. By our own rule, the glass's valence edge passes over one filled level for every 20 anions, which in oxides usually puts it 0.2 to 0.7 eV under the highest, and with nitrogen can put it further. Its conduction edge passes over up to as many empty levels that are spread over fewer than ten atoms.", "run_times": ["r²SCAN and HSE06 on the channel's crystal in our DFT code (8 atoms): 40 s on 16 vCPUs (AMD EPYC).", "melt, quench and vibrations of the glass with PET-MAD, 6 runs (117 atoms): 1,691 to 1,988 s each on 4 vCPUs (AMD EPYC, Intel Xeon).", "r²SCAN relaxation of the glass in our DFT code, 6 runs (117 atoms): 135 to 713 s each on 16 vCPUs (AMD EPYC, Intel Xeon).", "levels of the glass in our DFT code, once with HSE06 and twice with dielectric-dependent PBE0, 6 runs (117 atoms): 462 to 620 s each on 16 vCPUs (AMD EPYC, Intel Xeon).", "melt and quench of the insulator on the channel with PET-MAD, 10 runs (239 atoms): 465 to 1,227 s each on 16 vCPUs (AMD EPYC, Intel Xeon).", "r²SCAN relaxation of the stack in our DFT code, 10 runs (239 atoms): 281 to 598 s each on 16 vCPUs (AMD EPYC, Intel Xeon)."]}